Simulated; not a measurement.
{"series": "Loss of X from TiX4 as a radical, in the gas", "what_changes": "the ligand X", "about": "These values are gathered from the members' own records, and the series may have further members that aren't given here. A pair of members is compared in the methods that have both. The methods disagree on it if two put it in opposite orders, each by more than any stated margin, and it's otherwise too close to tell if one is within that margin. Signs are counted likewise. A percentage is null where the mean size is within the margin. Agreement between methods doesn't show that they're right.", "quantities": [{"quantity": "the reaction's enthalpy at 298 K, in kJ/mol", "methods_and_checks": ["Single points, in Gaussian bases, on PBE0-D3(BJ) structures, with shared vibrational and spin–orbit terms. CCSD(T) is in a triple-zeta basis, with MP2's correction to quadruple zeta. A member may never have been made. The check that follows covers only the members that are marked as within it. On 30 measured transition metals' bond enthalpies (nearly all to F, Cl or methyl, and none of them to Zr or Hf), ωB97M-V is off by a mean of 18 kJ/mol (4.8%), and passes the marks that were set beforehand."], "members": [{"member": "TiH4 (X = H)", "ωB97M-V": 224.4, "PBE0-D3(BJ)": 218.7, "r²SCAN-D4": 241.4, "ωB97M(2)": 223.3, "CCSD(T)": 235.5}, {"member": "TiMe4 (X = Me)", "note": "It's within the check.", "ωB97M-V": 255.4, "PBE0-D3(BJ)": 255.0, "r²SCAN-D4": 262.1, "ωB97M(2)": 264.1, "CCSD(T)": 267.8}, {"member": "TiEt4 (X = Et)", "note": "It's within the check.", "ωB97M-V": 244.9, "PBE0-D3(BJ)": 240.2, "r²SCAN-D4": 241.5, "ωB97M(2)": 255.9, "CCSD(T)": 261.6}, {"member": "Ti(nPr)4 (X = nPr, propyl)", "note": "It's within the check.", "ωB97M-V": 244.5, "PBE0-D3(BJ)": 243.1, "r²SCAN-D4": 249.1, "ωB97M(2)": 255.5, "CCSD(T)": 261.9}, {"member": "Ti(iPr)4 (X = iPr, isopropyl)", "note": "It's within the check.", "ωB97M-V": 231.3, "PBE0-D3(BJ)": 228.1, "r²SCAN-D4": 228.9, "ωB97M(2)": 243.1, "CCSD(T)": 253.2}, {"member": "Ti(iBu)4 (X = iBu, isobutyl)", "note": "It's within the check.", "ωB97M-V": 248.5, "PBE0-D3(BJ)": 243.6, "r²SCAN-D4": 248.3, "ωB97M(2)": 257.5}, {"member": "Ti(tBu)4 (X = tBu, tert-butyl)", "note": "It's within the check.", "ωB97M-V": 200.5, "PBE0-D3(BJ)": 187.5, "r²SCAN-D4": 188.0, "ωB97M(2)": 213.2}, {"member": "Ti(vinyl)4 (X = vinyl, vinyl)", "ωB97M-V": 243.1, "PBE0-D3(BJ)": 243.6, "r²SCAN-D4": 244.5, "ωB97M(2)": 250.0, "CCSD(T)": 257.3}, {"member": "Ti(SiH3)4 (X = SiH3, silyl)", "note": "In PBE0-D3(BJ), Ti(SiH3)4 has a rearranged form, with 1 Si–Si bond formed, that is about 28 kJ/mol lower. The values are for the intact form.", "ωB97M-V": 151.2, "PBE0-D3(BJ)": 158.6, "r²SCAN-D4": 171.3, "ωB97M(2)": 173.4, "CCSD(T)": 175.2}, {"member": "Ti(SiMe3)4 (X = SiMe3, trimethylsilyl)", "ωB97M-V": 197.3, "PBE0-D3(BJ)": 193.1, "r²SCAN-D4": 188.4, "ωB97M(2)": 219.5}, {"member": "TiF4 (X = F)", "note": "It's within the check.", "ωB97M-V": 541.7, "PBE0-D3(BJ)": 543.2, "r²SCAN-D4": 584.0, "ωB97M(2)": 553.0, "CCSD(T)": 552.2}, {"member": "TiCl4 (X = Cl)", "note": "It's within the check. ωB97M-V is 6% from this reaction's measured enthalpy, which is 376 kJ/mol by the data of Hildenbrand, J. Phys. Chem. A 113, 1472 (2009), abstract; McBride, Zehe and Gordon, NASA/TP-2002-211556, Table B1. Either may be at fault.", "ωB97M-V": 351.7, "PBE0-D3(BJ)": 369.1, "r²SCAN-D4": 404.5, "ωB97M(2)": 377.9, "CCSD(T)": 374.2}, {"member": "TiBr4 (X = Br)", "note": "It's within the check. ωB97M-V's reaction energy is 44 kJ/mol below CCSD(T)'s 334 (both electronic), so the main value is unsure.", "ωB97M-V": 271.9, "PBE0-D3(BJ)": 302.8, "r²SCAN-D4": 338.3, "ωB97M(2)": 322.6, "CCSD(T)": 316.0}, {"member": "TiI4 (X = I)", "note": "It's within the check. ωB97M-V's reaction energy is 59 kJ/mol below CCSD(T)'s 280 (both electronic), so the main value is unsure.", "ωB97M-V": 189.7, "PBE0-D3(BJ)": 229.2, "r²SCAN-D4": 257.4, "ωB97M(2)": 263.1, "CCSD(T)": 249.1}, {"member": "Ti(NCO)4 (X = NCO, isocyanato)", "note": "ωB97M-V's reaction energy is 30 kJ/mol below CCSD(T)'s 417 (both electronic), so the main value is unsure.", "ωB97M-V": 377.0, "PBE0-D3(BJ)": 397.9, "r²SCAN-D4": 420.9, "ωB97M(2)": 404.6, "CCSD(T)": 407.3}, {"member": "Ti(NH2)4 (X = NH2, amido)", "ωB97M-V": 345.2, "PBE0-D3(BJ)": 344.7, "r²SCAN-D4": 357.3, "ωB97M(2)": 360.5, "CCSD(T)": 364.4}, {"member": "Ti(NHMe)4 (X = NHMe, methylamido)", "note": "ωB97M-V's reaction energy is 27 kJ/mol below CCSD(T)'s 366 (both electronic), so the main value is unsure.", "ωB97M-V": 326.1, "PBE0-D3(BJ)": 325.0, "r²SCAN-D4": 334.0, "ωB97M(2)": 346.7, "CCSD(T)": 353.6}, {"member": "Ti(NHtBu)4 (X = NHtBu, tert-butylamido)", "ωB97M-V": 330.3, "PBE0-D3(BJ)": 326.7, "r²SCAN-D4": 331.4, "ωB97M(2)": 347.7}, {"member": "Ti(NMe2)4 (X = NMe2, dimethylamido)", "note": "ωB97M-V's reaction energy is 34 kJ/mol below CCSD(T)'s 361 (both electronic), so the main value is unsure.", "ωB97M-V": 316.8, "PBE0-D3(BJ)": 316.2, "r²SCAN-D4": 323.8, "ωB97M(2)": 342.7, "CCSD(T)": 350.7}, {"member": "Ti(NEtMe)4 (X = NEtMe, ethylmethylamido)", "ωB97M-V": 315.1, "PBE0-D3(BJ)": 315.5, "r²SCAN-D4": 321.9, "ωB97M(2)": 341.8}, {"member": "Ti(NEt2)4 (X = NEt2, diethylamido)", "ωB97M-V": 309.8, "PBE0-D3(BJ)": 308.4, "r²SCAN-D4": 313.2, "ωB97M(2)": 335.4}, {"member": "Ti(NiPr2)4 (X = NiPr2, diisopropylamido)", "ωB97M-V": 231.8, "PBE0-D3(BJ)": 224.0, "r²SCAN-D4": 234.5, "ωB97M(2)": 257.2}, {"member": "Ti(OH)4 (X = OH, hydroxo)", "ωB97M-V": 424.6, "PBE0-D3(BJ)": 427.0, "r²SCAN-D4": 453.9, "ωB97M(2)": 438.3, "CCSD(T)": 440.4}, {"member": "Ti(OMe)4 (X = OMe, methoxo)", "note": "ωB97M-V's reaction energy is 26 kJ/mol below CCSD(T)'s 411 (both electronic), so the main value is unsure.", "ωB97M-V": 370.1, "PBE0-D3(BJ)": 369.9, "r²SCAN-D4": 392.0, "ωB97M(2)": 390.0, "CCSD(T)": 396.4}, {"member": "Ti(OEt)4 (X = OEt, ethoxo)", "note": "ωB97M-V's reaction energy is 30 kJ/mol below CCSD(T)'s 420 (both electronic), so the main value is unsure.", "ωB97M-V": 375.5, "PBE0-D3(BJ)": 374.8, "r²SCAN-D4": 395.2, "ωB97M(2)": 396.0, "CCSD(T)": 405.7}, {"member": "Ti(OiPr)4 (X = OiPr, isopropoxo)", "ωB97M-V": 392.1, "PBE0-D3(BJ)": 390.6, "r²SCAN-D4": 409.2, "ωB97M(2)": 410.6}, {"member": "Ti(OtBu)4 (X = OtBu, tert-butoxo)", "ωB97M-V": 399.0, "PBE0-D3(BJ)": 396.1, "r²SCAN-D4": 414.1, "ωB97M(2)": 417.2}, {"member": "Ti(OSiMe3)4 (X = OSiMe3, trimethylsiloxo)", "ωB97M-V": 475.8, "PBE0-D3(BJ)": 479.8, "r²SCAN-D4": 492.0, "ωB97M(2)": 493.2}, {"member": "Ti(SH)4 (X = SH, sulfanyl)", "note": "ωB97M-V's reaction energy is 31 kJ/mol below CCSD(T)'s 316 (both electronic), so the main value is unsure.", "ωB97M-V": 276.8, "PBE0-D3(BJ)": 295.2, "r²SCAN-D4": 319.0, "ωB97M(2)": 312.2, "CCSD(T)": 307.7}, {"member": "Ti(SMe)4 (X = SMe, methanethiolato)", "note": "ωB97M-V's reaction energy is 35 kJ/mol below CCSD(T)'s 313 (both electronic), so the main value is unsure.", "ωB97M-V": 265.0, "PBE0-D3(BJ)": 282.7, "r²SCAN-D4": 304.1, "ωB97M(2)": 305.2, "CCSD(T)": 299.5}], "agreement": {"margin": 4.0, "all methods": {"on_each_member's_sign": {"agree": 30, "disagree": 0}, "on_each_pair's_order": {"agree": 391, "disagree": 24, "too_close_to_tell": 20}}, "PBE0-D3(BJ) against ωB97M-V": {"on_each_member's_sign": {"agree": 30, "disagree": 0}, "on_each_pair's_order": {"agree": 415, "disagree": 6, "too_close_to_tell": 14}, "mean_difference": 3.44, "mean_absolute_difference_as_percent_of_the_mean_size": 2.4, "mean_absolute_difference_in_changes_between_members_as_percent_of_their_mean_size": 11.5}, "r²SCAN-D4 against ωB97M-V": {"on_each_member's_sign": {"agree": 30, "disagree": 0}, "on_each_pair's_order": {"agree": 398, "disagree": 22, "too_close_to_tell": 15}, "mean_difference": 17.9, "mean_absolute_difference_as_percent_of_the_mean_size": 6.5, "mean_absolute_difference_in_changes_between_members_as_percent_of_their_mean_size": 23.2}, "ωB97M(2) against ωB97M-V": {"on_each_member's_sign": {"agree": 30, "disagree": 0}, "on_each_pair's_order": {"agree": 408, "disagree": 11, "too_close_to_tell": 16}, "mean_difference": 21.5, "mean_absolute_difference_as_percent_of_the_mean_size": 7.1, "mean_absolute_difference_in_changes_between_members_as_percent_of_their_mean_size": 14.2}, "CCSD(T) against ωB97M-V": {"on_each_member's_sign": {"agree": 20, "disagree": 0}, "on_each_pair's_order": {"agree": 183, "disagree": 2, "too_close_to_tell": 5}, "mean_difference": 25.1, "mean_absolute_difference_as_percent_of_the_mean_size": 8.3, "mean_absolute_difference_in_changes_between_members_as_percent_of_their_mean_size": 13.1}}}, {"quantity": "the length of the bond that breaks, in Å", "methods_and_checks": ["Relaxed in PBE0-D3(BJ), in the DFT code. On 33 measured gas-phase bond lengths, PBE0-D3(BJ) is off by a mean of 0.009 Å (0.5%), and passes the marks that were set beforehand."], "members": [{"member": "TiH4 (X = H)", "PBE0-D3(BJ)": 1.694}, {"member": "TiMe4 (X = Me)", "PBE0-D3(BJ)": 2.063}, {"member": "TiEt4 (X = Et)", "PBE0-D3(BJ)": 2.074}, {"member": "Ti(nPr)4 (X = nPr, propyl)", "PBE0-D3(BJ)": 2.075}, {"member": "Ti(iPr)4 (X = iPr, isopropyl)", "PBE0-D3(BJ)": 2.083}, {"member": "Ti(iBu)4 (X = iBu, isobutyl)", "PBE0-D3(BJ)": 2.075}, {"member": "Ti(tBu)4 (X = tBu, tert-butyl)", "PBE0-D3(BJ)": 2.13}, {"member": "Ti(vinyl)4 (X = vinyl, vinyl)", "PBE0-D3(BJ)": 2.07}, {"member": "Ti(SiH3)4 (X = SiH3, silyl)", "PBE0-D3(BJ)": 2.6}, {"member": "Ti(SiMe3)4 (X = SiMe3, trimethylsilyl)", "PBE0-D3(BJ)": 2.682}, {"member": "TiF4 (X = F)", "PBE0-D3(BJ)": 1.741}, {"member": "TiCl4 (X = Cl)", "PBE0-D3(BJ)": 2.163}, {"member": "TiBr4 (X = Br)", "PBE0-D3(BJ)": 2.311}, {"member": "TiI4 (X = I)", "PBE0-D3(BJ)": 2.528}, {"member": "Ti(NCO)4 (X = NCO, isocyanato)", "PBE0-D3(BJ)": 1.866}, {"member": "Ti(NH2)4 (X = NH2, amido)", "PBE0-D3(BJ)": 1.893}, {"member": "Ti(NHMe)4 (X = NHMe, methylamido)", "PBE0-D3(BJ)": 1.902}, {"member": "Ti(NHtBu)4 (X = NHtBu, tert-butylamido)", "PBE0-D3(BJ)": 1.904}, {"member": "Ti(NMe2)4 (X = NMe2, dimethylamido)", "PBE0-D3(BJ)": 1.903}, {"member": "Ti(NEtMe)4 (X = NEtMe, ethylmethylamido)", "PBE0-D3(BJ)": 1.906}, {"member": "Ti(NEt2)4 (X = NEt2, diethylamido)", "PBE0-D3(BJ)": 1.918}, {"member": "Ti(NiPr2)4 (X = NiPr2, diisopropylamido)", "PBE0-D3(BJ)": 1.94}, {"member": "Ti(OH)4 (X = OH, hydroxo)", "PBE0-D3(BJ)": 1.802}, {"member": "Ti(OMe)4 (X = OMe, methoxo)", "PBE0-D3(BJ)": 1.792}, {"member": "Ti(OEt)4 (X = OEt, ethoxo)", "PBE0-D3(BJ)": 1.797}, {"member": "Ti(OiPr)4 (X = OiPr, isopropoxo)", "PBE0-D3(BJ)": 1.8}, {"member": "Ti(OtBu)4 (X = OtBu, tert-butoxo)", "PBE0-D3(BJ)": 1.801}, {"member": "Ti(OSiMe3)4 (X = OSiMe3, trimethylsiloxo)", "PBE0-D3(BJ)": 1.796}, {"member": "Ti(SH)4 (X = SH, sulfanyl)", "PBE0-D3(BJ)": 2.269}, {"member": "Ti(SMe)4 (X = SMe, methanethiolato)", "PBE0-D3(BJ)": 2.283}]}]}